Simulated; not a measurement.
{"formula": "Ag3Au8Al2", "space_group": "P2/m", "property": "electric field gradients and quadrupole couplings", "method": {"name": "r²SCAN", "program": "dft", "known_error": "These runs use's own PAW data, which differ from the ground state's."}, "notes": ["The gradients are for atoms at rest. Vzz is the tensor's principal value of largest size. A coupling is the size of eQVzz/h, for the isotope's tabulated quadrupole moment Q (Stone, IAEA, INDC(NDS)-0833, 2021). A site's number counts its element's sites in the structure's order.", "Spin–orbit coupling is left out, which can move the gradients at and beside Au. In our tests it moved some heavy elements' by next to nothing, and Bi's in Bi₂Se₃ by over half."], "caution": "Some of these results are doubtful; see the notes after them.", "structure": {"cell": {"a": 7.524, "b": 4.239, "c": 8.397, "beta": 116.45}, "sites": [["Ag", "1a", 0, 0, 0], ["Ag", "2n", 0.2943, 0.5, 0.9995], ["Au", "2m", 0.1355, 0, 0.7382], ["Au", "2m", 0.3978, 0, 0.2599], ["Au", "2n", 0.137, 0.5, 0.2729], ["Au", "2n", 0.3369, 0.5, 0.6739], ["Al", "2m", 0.2388, 0, 0.4755]], "relaxed_in": "r²SCAN", "starting_structure": "a calculated one from the Alexandria database"}, "values": {"sites": {"Ag1": {"Vzz_1e21_V_per_m2": 3.35, "asymmetry": 0.53}, "Ag2": {"Vzz_1e21_V_per_m2": -4.39, "asymmetry": 0.33}, "Au1": {"Vzz_1e21_V_per_m2": 17.3, "asymmetry": 0.09, "Vzz_axis": "at 26° to its shortest bond (to Al)", "isotope": "197Au", "quadrupole_coupling_size_MHz": 229, "highest_NQR_line_MHz": 115}, "Au2": {"Vzz_1e21_V_per_m2": 17.4, "asymmetry": 0.12, "Vzz_axis": "along c", "isotope": "197Au", "quadrupole_coupling_size_MHz": 230, "highest_NQR_line_MHz": 115}, "Au3": {"Vzz_1e21_V_per_m2": 3.95, "asymmetry": 0.64, "Vzz_axis": "at 54° to its shortest bond (to Al)", "isotope": "197Au", "quadrupole_coupling_size_MHz": 52.2, "highest_NQR_line_MHz": 27.8}, "Au4": {"Vzz_1e21_V_per_m2": -7.96, "asymmetry": 0.09, "Vzz_axis": "along b", "isotope": "197Au", "quadrupole_coupling_size_MHz": 105, "highest_NQR_line_MHz": 52.7}, "Al": {"Vzz_1e21_V_per_m2": 1.58, "asymmetry": 0.09, "isotope": "27Al", "quadrupole_coupling_size_MHz": 5.59, "highest_NQR_line_MHz": 1.67}}}, "ground_state": {"method": "r²SCAN", "program": "dft", "energy_above_hull_meV_per_atom": 43, "magnetic_order": "none"}, "notes_on_the_results": {"notes": ["At Au3, a coarser mesh of k-points changes the gradient by 5%.", "At Au4, a coarser mesh of k-points changes the gradient by 6%.", "By Löwdin's projections in the DFT code, Au1's d orbitals hold 9.71 electrons, and dxy + dx²−y² − (dxz + dyz)/2 − dz² is 0.00, with z along the axis of Vzz; Au2's d orbitals hold 9.71 electrons, and dxy + dx²−y² − (dxz + dyz)/2 − dz² is 0.00, with z along the axis of Vzz; Au4's d orbitals hold 9.70 electrons, and dxy + dx²−y² − (dxz + dyz)/2 − dz² is +0.08, with z along the axis of Vzz. These counts move charge from anions to cations, so they compare only between sites with like neighbours, and to about 0.03 electron. A positive imbalance makes Vzz more positive, but uneven p orbitals, which aren't counted, often outweigh it.", "The gradient at Au1, Au2, Au3 and Au4 is less sure than the known error says. Those of linear gold(I) were 11 to 38% too small, and those of square-planar gold(III) up to 1.9 mm/s off, most of all where the measured one is near zero.", "At Ag1, Ag2 and Al, a coarser mesh of k-points may change the gradient by up to a quarter, or by 0.04 × 10²¹ V/m² where it is small.", "The remaining notes are on the crystal's structure and ground state.", "The crystal's structure is within 0.1 Å of space group Cmmm."]}, "run_times": {"this_property": ["r²SCAN single point with electric field gradients (13 atoms, 864 k-points): 77 s on 16 vCPUs (Intel Xeon).", "r²SCAN single point with electric field gradients on a coarser k-mesh as a check (13 atoms, 360 k-points): 37 s on 4 vCPUs (Intel Xeon).", "r²SCAN single point (13 atoms, 360 k-points): 14 s on 16 vCPUs (AMD EPYC).", "Together these used 27 vCPU-minutes."]}}